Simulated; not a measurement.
{"formula": "Ga3AlP4", "space_group": "P-43m", "property": "a dopant's or impurity's charge states, levels and formation energy", "of": {"defect": "Hf on Al's site"}, "series": ["Guests on Al's site in Ga3AlP4 (P-43m)", "Hf on Al's site in different crystals"], "results": {"r²SCAN": {"method": {"name": "r²SCAN supercell at one k-point, searched from several starting structures in PBEsol, corrected for its size, and set against HSE06's band edges, with the energies of the states that are stable or nearly so from a larger supercell of 96 atoms", "program": "VASP 6.6.1 for the supercells and the alignment of the band edges, and our DFT code for the host's permittivities, gap in HSE06 and competing phases, with our own scripts for the search, the relaxations and the size correction", "known_error": "As it's run here, against 33 measured levels of 4d and 5d metals on a site (21 in Si or Ge), this method was 0.18 eV off on average, or 14% of the gap (35% at worst), and mostly too high, where guessing mid-gap is 26% off. Any that it didn't find in the gap (5) count as at its edge. That passed our mark. As it's run here, 16 levels of single donors were 0.12 eV from measured ones on average, or 39% of their mean depth. It gave no value for 4 more, which may be the harder ones. The tests of the method as it's run here weren't blind: the calculation, and our rules for which values count, were refined after results on those cases had been seen, though nothing was fitted to them. With earlier builds and no larger supercell, a blind test missed our pass mark on 20 donors, whose depths were 0.15 eV from measured ones on average (75% of the mean depth). Formation energies were checked only for 8 interstitial 3d metals in Si, and were 0.43 eV (16%) from measured ones on average, and mostly too low.", "formation_energies": "They are VASP's, all raised by 0.01 eV, which is our DFT code's difference from it on single points at a charge of +1, each with its own elements. That is because VASP's PAW files here are lighter."}, "values": {"host_band_gap_in_HSE06_eV": 2.29, "stable_charges": [1, 0, -1], "transition_levels": [{"charges": "+1/0", "above_valence_band_eV": 1.68, "below_conduction_band_eV": 0.61}, {"charges": "0/-1", "above_valence_band_eV": 2.13, "below_conduction_band_eV": 0.16}], "formation_energy_with_fermi_level_at_valence_band_top_eV": {"+1": 1.25, "0": 2.92, "-1": 5.05, "-2": 7.8}, "formation_energy_with_fermi_level_in_mid_gap_eV": 2.39, "growth_for_these_energies": {"favours_the_defect": "most", "chemical_potentials_from_elements_at_0_K_eV": {"Hf": -2.71, "Al": -1.33}, "in_equilibrium_with": ["solid AlP from the Materials Project", "solid HfP from the Materials Project"]}, "unpaired_electrons": {"+1": 0, "0": 1, "-1": 2}, "capture_of_a_carrier": {"charge_before": 0, "captures": "hole", "zero_phonon_line_eV": 1.68, "relaxation_energy_eV": 0.07, "mean_phonon_energy_meV": null, "huang_rhys_factor": null, "classical_barrier_to_nonradiative_capture_eV": null, "emission_peak_if_radiative_eV": 1.6, "emission_width_at_300_K_eV": 0.15}}, "bader_charges": {"method": "Bader's partition of r²SCAN's density in our DFT code, on VASP's structures and spins, in units of e. They are usually much smaller than formal charges.", "by_the_cell's_charge": {"+1": {"guest": 1.94, "atom_that_it_replaces": 2.21, "nearest_neighbours": [{"element": "P", "count": 4, "mean_charge": -1.11, "in_the_perfect_crystal": -1.24}]}, "0": {"guest": 1.77, "atom_that_it_replaces": 2.21, "nearest_neighbours": [{"element": "P", "count": 4, "mean_charge": -1.12, "in_the_perfect_crystal": -1.24}]}, "−1": {"guest": 1.64, "atom_that_it_replaces": 2.21, "nearest_neighbours": [{"element": "P", "count": 4, "mean_charge": -1.12, "in_the_perfect_crystal": -1.24}]}}}, "second_code": {"method": "Our DFT code repeated the stable states in r²SCAN as single points on VASP's structures and spins, with its own PAW files and its own energies of the elements. It then searched each for a lower electronic state, with the spin free and the atoms held. The structures, the band edges, any change in a larger supercell and any hydrogen-like estimate are taken from the first calculation, so those aren't checked.", "levels_above_valence_band": {"(+1/0)": {"VASP_eV": 1.68, "dft_eV": 1.67, "difference_as_percent_of_the_gap": -0.5}, "(0/−1)": {"VASP_eV": 2.13, "dft_eV": 2.12, "difference_as_percent_of_the_gap": -0.2}}, "formation_energy_from_the_elements_in_mid_gap": {"VASP_eV": 1.0, "dft_eV": 1.01, "difference_as_percent": 1.3}, "search_by_charge": {"+1": "It found no state more than 0.05 eV lower.", "0": "It found no state more than 0.05 eV lower.", "−1": "It found no state more than 0.05 eV lower."}}, "g0w0": {"method": "Our DFT code ran G₀W₀ from r²SCAN, without spin–orbit coupling, on the host's own cell, with a k-mesh of 3×3×3, and on the defect's closed shells, with the supercell's 48 sites and one k-point. A closed shell's quasiparticle gives the level with the atoms held, and our own code corrects that for the cell's size, taking its charge as a point. VASP's energy of the relaxation that follows is added where an electron leaves, and subtracted where one arrives. A level that takes several electrons at once is the mean of its steps. These levels weren't converged in the cell's size or checked against measurements, and a d or f level can depend strongly on the functional from which G₀W₀ starts.", "host's_gap_eV": 2.5, "levels": {"(+1/0)": {"r²SCAN's_level_as_percent_of_HSE06's_gap": 73, "G₀W₀'s_level_above_its_valence_band_eV": 1.89, "as_percent_of_its_gap": 76, "steps": [{"from_charge": 1, "to_charge": 0, "G₀W₀'s_level_with_the_atoms_held_eV": 1.92, "r²SCAN's_relaxation_energy_eV": 0.08, "change_in_a_larger_supercell_eV": 0.06}]}}}}, "HSE06": {"method": {"name": "HSE06 supercell at one k-point, with the atoms relaxed from where r²SCAN left them after a search in PBEsol, and corrected for its size, with r²SCAN's changes of energy in a larger supercell of 96 atoms", "program": "Our DFT code, after the semilocal runs in VASP 6.6.1, with our own scripts for the search, the relaxations and the size correction", "known_error": "As it's run here, against 33 measured levels of 4d and 5d metals on a site (21 in Si or Ge), this method was 0.12 eV off on average, or 10% of the gap (32% at worst), and mostly too high, where guessing mid-gap is 26% off. Any that it didn't find in the gap (6) count as at its edge. That passed our mark. As it's run here, 19 levels of single donors were 0.10 eV from measured ones on average, or 32% of their mean depth. It gave no value for 1 more, which may be the harder ones. The tests of the method as it's run here weren't blind: the calculation, and our rules for which values count, were refined after results on those cases had been seen, though nothing was fitted to them. With an earlier build of VASP, no larger supercell and the atoms held, a blind test missed our pass mark on 20 donors, whose depths were 0.13 eV from measured ones on average (59% of the mean depth)."}, "values": {"host_band_gap_eV": 2.29, "stable_charges": [1, 0, -1], "transition_levels": [{"charges": "+1/0", "above_valence_band_eV": 1.68, "below_conduction_band_eV": 0.6}, {"charges": "0/-1", "above_valence_band_eV": 2.22, "below_conduction_band_eV": 0.07}], "capture_of_a_carrier": {"charge_before": 0, "captures": "hole", "zero_phonon_line_eV": 1.68, "relaxation_energy_eV": 0.09, "mean_phonon_energy_meV": null, "huang_rhys_factor": null, "classical_barrier_to_nonradiative_capture_eV": null, "emission_peak_if_radiative_eV": 1.59, "emission_width_at_300_K_eV": 0.16}}}, "DD-RSH-CAM": {"method": {"name": "DD-RSH-CAM supercell at one k-point, with the atoms relaxed from where r²SCAN left them after a search in PBEsol, and corrected for its size, with r²SCAN's changes of energy in a larger supercell of 96 atoms", "program": "Our DFT code, after the semilocal runs in VASP 6.6.1, with our own scripts for the search, the relaxations and the size correction", "known_error": "As it's run here, against 31 measured levels of 4d and 5d metals on a site (21 in Si or Ge), this method was 0.17 eV off on average, or 13% of the gap (32% at worst), and mostly too high, where guessing mid-gap is 25% off. Any that it didn't find in the gap (6) count as at its edge. That passed our mark. It gave no value for 2 more. As it's run here, 20 levels of single donors were 0.15 eV from measured ones on average, or 50% of their mean depth, and mostly too deep. The tests of the method as it's run here weren't blind: the calculation, and our rules for which values count, were refined after results on those cases had been seen, though nothing was fitted to them. With an earlier build of VASP, no larger supercell and the atoms held, a blind test missed our pass mark on 17 donors, whose depths were 0.19 eV from measured ones on average (79% of the mean depth)."}, "values": {"host_band_gap_eV": 2.37, "stable_charges": [1, 0, -1], "transition_levels": [{"charges": "+1/0", "above_valence_band_eV": 1.77, "below_conduction_band_eV": 0.61}, {"charges": "0/-1", "above_valence_band_eV": 2.28, "below_conduction_band_eV": 0.1}], "capture_of_a_carrier": {"charge_before": 0, "captures": "hole", "zero_phonon_line_eV": 1.77, "relaxation_energy_eV": 0.09, "mean_phonon_energy_meV": null, "huang_rhys_factor": null, "classical_barrier_to_nonradiative_capture_eV": null, "emission_peak_if_radiative_eV": 1.68, "emission_width_at_300_K_eV": 0.16}}}}, "agreement": "The functionals r²SCAN, HSE06 and DD-RSH-CAM agree that this defect can turn positive (a donor level) or negative (an acceptor level), and that it is stable at a charge of +1, 0 and −1. A level counts here however deep it is, and needn't dope the crystal. Of the levels that can be compared, (0/−1) differs most: r²SCAN, HSE06 and DD-RSH-CAM put it 93%, 97% and 96% of the way up their gaps, and differ by 4% of the gap. These results aren't independent: the hybrids start from r²SCAN's structures and spins, or from each other's, and try no other charge, and r²SCAN takes HSE06's band edges.", "formation_energy_from_the_elements_in_mid_gap": {"about": "The guest comes from its element at 0 K, and any atom that it replaces returns to its own, so no compound limits their chemical potentials. The Fermi level is in the middle of HSE06's gap, and each method has its own lowest charge there. The elements have r²SCAN's structures and magnetic orders in each method, but for weak moments and moves worth under 0.05 eV, and any change that r²SCAN found in a larger supercell is added in each. Unless it's noted otherwise, the r²SCAN and rev-vdW-DF2 values are VASP's, shifted by our DFT code's difference from it on single points in r²SCAN. The HSE06 value comes from the same code and supercells as its levels, with no dispersion forces. The rev-vdW-DF2 value comes from single points in VASP on r²SCAN's structures and spins, at each charge within 0.5 eV of the lowest in r²SCAN. HSE06's and rev-vdW-DF2's formation energies haven't been checked against measurements. HSE06's value rests on elemental Hf, and a hybrid is poorly suited to a metal with partly filled d bands.", "r²SCAN": {"program": "VASP, shifted towards our DFT code", "charge": 1, "energy_eV": 1.01}, "HSE06": {"program": "our DFT code", "charge": 1, "energy_eV": 1.1, "by_charge_with_fermi_level_at_valence_band_top_eV": {"+1": -0.04, "0": 1.64, "−1": 3.86}}, "rev-vdW-DF2": {"program": "VASP, shifted towards our DFT code", "charge": 1, "energy_eV": 1.29}, "agreement": {"on_the_sign": "they agree", "spread_eV": 0.28, "spread_as_percent_of_the_mean_size": 25}}, "explaining_quantities": {"about": "These are for the first supercell, and the charges that came out stable, except those whose energy is only an estimate. Each functional relaxes from the last one's structure, and stops once it's predicted to gain under 8 meV more (16 in r²SCAN, after its first step), so distances may be a few hundredths of an Å off its own minimum, or still the last one's. One k-point can split bonds that should be equal, by as much as 6% for a soft centre in a narrow gap, and so a splitting of that size doesn't show a real distortion. A guest's move off its site may be false too. Orbitals are Kohn–Sham ones at the supercell's one k-point, which misses the band edges, and count from that functional's own valence-band top with no correction for the cell's charge, so they aren't transition levels. The nearest atoms needn't all be bonded.", "host_band_edges_on_r²SCAN's_structure_with_the_mean_potentials_aligned": {"r²SCAN": {"valence_band_top_eV": 0.0, "conduction_band_bottom_eV": 1.89}, "HSE06": {"valence_band_top_eV": -0.26, "conduction_band_bottom_eV": 2.03}}, "host_static_permittivity_in_r²SCAN_principal_values": [10.9, 10.9, 10.9], "r²SCAN": {"moments_and_shares": "within VASP's atomic spheres", "nearest_atoms_of_the_replaced_atom_Å": {"P": [2.36, 2.36, 2.36, 2.36]}, "by_charge": {"+1": {"no_atom_moved_in_this_functional": true, "nearest_atoms_Å": {"P": [2.48, 2.49, 2.49, 2.49]}, "guest_off_its_site_Å": 0.03, "largest_move_of_a_host_atom_Å": 0.14, "the_cell's_moment_μB": 0, "highest_filled_orbital": {"eV": -0.72, "percent_on_the_guest": 4}, "lowest_empty_orbital": {"eV": 1.53, "percent_on_the_guest": 59}}, "0": {"no_atom_moved_in_this_functional": true, "nearest_atoms_Å": {"P": [2.48, 2.48, 2.48, 2.48]}, "guest_off_its_site_Å": 0.01, "largest_move_of_a_host_atom_Å": 0.13, "the_cell's_moment_μB": 1, "moment_on_the_guest_μB": 0.39, "highest_filled_orbital": {"eV": 1.49, "percent_on_the_guest": 60}, "lowest_empty_orbital": {"eV": 1.84, "percent_on_the_guest": 51}}, "-1": {"no_atom_moved_in_this_functional": true, "nearest_atoms_Å": {"P": [2.47, 2.48, 2.48, 2.48]}, "guest_off_its_site_Å": 0.02, "largest_move_of_a_host_atom_Å": 0.13, "the_cell's_moment_μB": 2, "moment_on_the_guest_μB": 0.63, "highest_filled_orbital": {"eV": 1.79, "percent_on_the_guest": 54}, "lowest_empty_orbital": {"eV": 2.06, "percent_on_the_guest": 19}}}}, "HSE06": {"moments_and_shares": "Hirshfeld's and Voronoi's, in our DFT code", "nearest_atoms_of_the_replaced_atom_Å": {"P": [2.36, 2.36, 2.36, 2.36]}, "by_charge": {"+1": {"nearest_atoms_Å": {"P": [2.5, 2.5, 2.5, 2.5]}, "guest_off_its_site_Å": 0.02, "largest_move_of_a_host_atom_Å": 0.15, "the_cell's_moment_μB": 0, "highest_filled_orbital": {"eV": -0.76, "percent_on_the_guest": 2}, "lowest_empty_orbital": {"eV": 2.02, "percent_on_the_guest": 35}}, "0": {"nearest_atoms_Å": {"P": [2.51, 2.51, 2.51, 2.51]}, "guest_off_its_site_Å": 0.0, "largest_move_of_a_host_atom_Å": 0.15, "the_cell's_moment_μB": 1, "moment_on_the_guest_μB": 0.52, "highest_filled_orbital": {"eV": 1.53, "percent_on_the_guest": 44}, "lowest_empty_orbital": {"eV": 2.34, "percent_on_the_guest": 20}}, "-1": {"nearest_atoms_Å": {"P": [2.5, 2.5, 2.5, 2.5]}, "guest_off_its_site_Å": 0.02, "largest_move_of_a_host_atom_Å": 0.14, "the_cell's_moment_μB": 2, "moment_on_the_guest_μB": 0.83, "highest_filled_orbital": {"eV": 1.92, "percent_on_the_guest": 36}, "lowest_empty_orbital": {"eV": 2.52, "percent_on_the_guest": 7}}}}, "DD-RSH-CAM": {"moments_and_shares": "Hirshfeld's and Voronoi's, in our DFT code", "nearest_atoms_of_the_replaced_atom_Å": {"P": [2.35, 2.35, 2.35, 2.35]}, "by_charge": {"+1": {"nearest_atoms_Å": {"P": [2.51, 2.51, 2.51, 2.51]}, "guest_off_its_site_Å": 0.02, "largest_move_of_a_host_atom_Å": 0.16, "the_cell's_moment_μB": 0, "highest_filled_orbital": {"eV": -0.74, "percent_on_the_guest": 2}, "lowest_empty_orbital": {"eV": 2.17, "percent_on_the_guest": 35}}, "0": {"nearest_atoms_Å": {"P": [2.5, 2.5, 2.5, 2.5]}, "guest_off_its_site_Å": 0.01, "largest_move_of_a_host_atom_Å": 0.15, "the_cell's_moment_μB": 1, "moment_on_the_guest_μB": 0.5, "highest_filled_orbital": {"eV": 1.54, "percent_on_the_guest": 42}, "lowest_empty_orbital": {"eV": 2.47, "percent_on_the_guest": 20}}, "-1": {"nearest_atoms_Å": {"P": [2.5, 2.5, 2.51, 2.51]}, "guest_off_its_site_Å": 0.02, "largest_move_of_a_host_atom_Å": 0.16, "the_cell's_moment_μB": 2, "moment_on_the_guest_μB": 0.81, "highest_filled_orbital": {"eV": 1.92, "percent_on_the_guest": 34}, "lowest_empty_orbital": {"eV": 2.64, "percent_on_the_guest": 6}}}}}, "structure": {"host": {"relaxed_in": "r²SCAN", "relaxed_by": "our DFT code", "cell": {"a": 5.459}, "sites": [["Ga", "3c", 0, 0.5, 0.5], ["Al", "1a", 0, 0, 0], ["P", "4e", 0.25, 0.25, 0.25]], "starting_structure": "an ordered model of a disordered alloy, made by putting other elements into a structure from the Materials Project or the Crystallography Open Database and relaxing it with the learned potential PET-OMat"}, "defect_in_r²SCAN": {"supercell_vectors_Å": [[-5.459, -5.459, 5.459], [-5.459, 5.459, 5.459], [-5.459, 0.0, -10.919]], "the_16_nearest_atoms_from_the_guest_by_charge_Å": {"+1": [["P", 1.44, 1.42, 1.44], ["P", -1.42, -1.46, 1.42], ["P", 1.42, -1.46, -1.43], ["P", -1.43, 1.42, -1.45], ["Ga", -2.76, 0.0, 2.75], ["Ga", -0.01, 2.75, 2.76], ["Ga", -2.77, 2.75, 0.01], ["Ga", 2.76, 0.0, -2.76], ["Ga", 2.78, 2.75, -0.03], ["Ga", 2.77, -0.04, 2.76], ["Ga", 0.02, 2.75, -2.78], ["Ga", 0.03, -2.78, 2.76], ["Ga", -2.77, -0.04, -2.77], ["Ga", -2.76, -2.79, -0.03], ["Ga", 2.76, -2.79, 0.02], ["Ga", -0.03, -2.78, -2.77]], "0": [["P", 1.43, 1.44, 1.43], ["P", 1.41, -1.47, -1.42], ["P", -1.42, -1.47, 1.42], ["P", -1.43, 1.44, -1.43], ["Ga", -2.74, 0.0, 2.73], ["Ga", 2.74, 0.0, -2.74], ["Ga", 2.75, -0.03, 2.74], ["Ga", -2.75, -0.03, -2.75], ["Ga", 0.0, 2.77, 2.76], ["Ga", 0.0, 2.77, -2.76], ["Ga", -2.77, 2.77, 0.0], ["Ga", 2.77, 2.77, -0.01], ["Ga", 0.01, -2.79, 2.76], ["Ga", 2.76, -2.8, 0.0], ["Ga", -2.76, -2.79, 0.0], ["Ga", -0.01, -2.79, -2.77]], "-1": [["P", -1.42, -1.44, 1.42], ["P", 1.43, -1.42, -1.44], ["P", 1.45, 1.41, 1.43], ["P", -1.43, 1.41, -1.46], ["Ga", 0.02, 2.75, 2.74], ["Ga", -2.74, 2.74, -0.02], ["Ga", -2.75, -0.01, 2.74], ["Ga", 2.77, 2.74, -0.02], ["Ga", 0.01, 2.74, -2.77], ["Ga", 0.01, -2.78, 2.74], ["Ga", -2.74, -2.78, -0.01], ["Ga", 2.76, -2.77, -0.03], ["Ga", 2.78, -0.02, 2.75], ["Ga", 0.02, -2.77, -2.77], ["Ga", -2.75, -0.02, -2.79], ["Ga", 2.78, -0.02, -2.77]]}}}, "notes": {"on all the methods": ["Charges from +1 to −3 were calculated, in a supercell of 48 atoms whose images lie 9.5 Å apart. There, at one mean-value k-point, away from Γ, VASP relaxed 34 defect structures with PBEsol, and then, with r²SCAN, the best at each charge that the defect held. A relaxation stops, often at its first step in the second functional, once it is predicted to gain under 4 meV more in the first or 8 meV in the second (16 after its first step), and that gain is counted. One that runs out of steps may have up to 50 meV left. The size correction (after Kumagai and Oba) uses a static permittivity of 10.9. Of the structures in PBEsol, 16 began from random distortions, at charges of +1, 0, −1 and −2. Where PBEsol left other forms near the best there, the lowest few were relaxed in r²SCAN too. That stage found no clearly lower state that is counted.", "Only the nearest neighbours are listed, so longer bonds may be left out.", "Every value leaves out spin–orbit coupling, which in r²SCAN narrows the host's gap by 0.02 eV (1%). It is strong in the 5d shell of Hf, so any level or spin that involves that shell is less sure.", "The host was relaxed with its symmetry kept. On a coarser k-mesh that both codes took, VASP's gap with the supercell's PAW files differs from our DFT code's in HSE06 by +0.000 eV (+0.0%), and in DD-RSH-CAM by +0.007 eV (+0.3%).", "DD-RSH-CAM's share of exact exchange comes from the electronic permittivity in r²SCAN, and wasn't made self-consistent. Fitted to the screening in the random-phase approximation on r²SCAN's bands, its inverse range is 1.25 Å⁻¹.", "The search can still miss a lower structure. In 91 settled defects of a random sample, twelve further random starting structures at each charge that they held lowered the least energy at some Fermi level by over 0.1 eV in 11, in r²SCAN's first supercell. The median of those falls was 0.4 eV (17% of the gap), and the largest 1.9 eV. Counting unstable charges too, 27 of 424 states fell by over 0.1 eV. This record's values include no such further random structures.", "To scale any error here, 0.1 eV is 4.4% of this crystal's gap in HSE06. The tests and other runs of ours that the methods' notes cite mostly used earlier builds of the programs."], "on r²SCAN": ["Aligned by the mean electrostatic potential, HSE06's valence-band top lies 0.26 eV below r²SCAN's, and its conduction-band bottom 0.14 eV above r²SCAN's, whose gap is 1.89 eV with the supercell's settings. Unless it is said below, a deep level stays put while those edges move, so its depth changes by that edge's shift.", "With r²SCAN, VASP also relaxed the states that are stable or nearly so in a larger supercell, of 96 atoms whose images lie 13.4 Å apart, and corrected them likewise. That changed their energies by −0.01 eV at +1, +0.05 eV at 0 and −0.01 eV at −1. The results include those changes, while the structures and the relaxation that follows a capture are the first cell's. Any other charge takes the change of the nearest one that was repeated. Counting from the valence-band top, the first cell alone gave (+1/0) at 1.62 eV; (0/−1) at 2.19 eV.", "At a charge of +1, it has 4 P at 2.49 Å, where Al had 4 P at 2.36 Å. At a charge of 0, with one unpaired electron and 62% of the atoms' spin on one Hf, it has 4 P at 2.48 Å, where Al had 4 P at 2.36 Å. At a charge of −1, with two unpaired electrons and 55% of the atoms' spin on one Hf, it has 4 P at 2.48 Å, where Al had 4 P at 2.36 Å.", "These energies put the crystal 3 meV per atom above its competing phases of other formulas, which is within the functional's error, so it is taken as level with them, which narrows the chemical potentials' range or fixes them.", "At a charge of 0 the defect can capture a hole from the valence-band top, which frees 1.68 eV. The atoms then move, by 1.0 amu^½ Å in mass-weighted distance, and give 0.07 eV to phonons, so the emission peaks at 1.60 eV. Of that relaxation, 0.04 eV is the correction for the cell's size, mostly for the ions' polarisation beyond it. The motion and its forces are only those within the cell. They relax too little within the cell for the phonons' energy to be told from noise, but by a classical estimate the band is 0.15 eV wide at half its height at 300 K. As it came, that energy is 29 meV, for a Huang–Rhys factor of 2.6, which is only for information. The two states' parabolas cross 8.5 eV up, which is the classical barrier to capture without light. Any error in HSE06's gap passes into these energies. This isn't the light of a transition within Hf's own d or f shells, which wasn't calculated. With so little relaxation the barrier can't be told from noise either. In our tests of an earlier version of this method in GaN, emission peaks were 0.15 to 0.9 eV too low, or 4 to 26% of its gap.", "Where Hf has a partly filled d or f shell, its levels are less sure, since r²SCAN misplaces such a shell.", "With the Fermi level at the valence-band top, the formation energy is 10.73 eV at a charge of −3. By these runs that charge is never stable, and in a larger cell the defect may not keep it.", "At a charge of −2, where it isn't stable, the last carriers may be the band's own, which only so small a cell holds near the defect.", "The chemical potentials rest on energies at 0 K in r²SCAN, by our DFT code, of the elements, the host and any competing phases, each relaxed within its symmetry and searched for lower magnetic states in small cells. Those phases were picked from lists of known and predicted crystals by earlier calculations and learned potentials' estimates, so one may have been missed. Unmeasured cells that seem to be only the host with a little of the guest weren't counted.", "The formation energy depends only on the difference between the two chemical potentials, and other pairs may give the same."], "on HSE06": ["Our DFT code then relaxed the perfect cell and six of the defect's structures in HSE06, on the same lattice. The perfect cell's atoms hardly moved. The valence-band top and the gap of 2.29 eV are HSE06's by our DFT code for the crystal's own cell, whose atoms were relaxed likewise, but on a k-mesh and with its symmetry kept. That hardly changed the gap.", "At each structure's end our DFT code searched for a lower electronic state, with the net spin free. The atoms were held in that search, so it can miss a state that is lower only once they have moved. For the states that count it found none more than 0.03 eV lower.", "With r²SCAN, VASP also relaxed the states that are stable or nearly so in a larger supercell, of 96 atoms whose images lie 13.4 Å apart, and corrected them likewise. That changed their energies by −0.01 eV at +1, +0.05 eV at 0 and −0.01 eV at −1. HSE06 wasn't run in that cell, and its energies at those charges are given the same changes. Any other charge takes the change of the nearest one that was repeated.", "As the Fermi level rises through the gap, the defect's charge goes from +1 to 0, then −1. (+1/0) lies 1.68 eV above the valence-band top and 0.60 eV below the conduction-band bottom. (0/−1) lies 2.22 eV above the valence-band top and 0.07 eV below the conduction-band bottom.", "Counting from the valence-band top, the study from r²SCAN's energies, in the same gap, has (+1/0) at 1.68 eV; (0/−1) at 2.13 eV.", "At a charge of +1, it has 4 P at 2.50 Å, where Al had 4 P at 2.36 Å. At a charge of 0, with one unpaired electron and 52% of the atoms' spin on one Hf, it has 4 P at 2.51 Å, where Al had 4 P at 2.36 Å. At a charge of −1, with two unpaired electrons and 42% of the atoms' spin on one Hf, it has 4 P at 2.50 Å, where Al had 4 P at 2.36 Å.", "The defect's own relaxation in HSE06 gained 0.00 eV at +1, 0.01 eV at 0, 0.01 eV at −1, 0.01 eV at −2 and 0.01 eV at −3.", "At a charge of 0 the defect can capture a hole from the valence-band top, which frees 1.68 eV. The atoms then move, by 1.0 amu^½ Å in mass-weighted distance, and give 0.09 eV to phonons, so the emission peaks at 1.59 eV. Of that relaxation, 0.04 eV is the correction for the cell's size, mostly for the ions' polarisation beyond it. The motion and its forces are only those within the cell. They relax too little within the cell for the phonons' energy to be told from noise, but by a classical estimate the band is 0.16 eV wide at half its height at 300 K. As it came, that energy is 34 meV, for a Huang–Rhys factor of 2.7, which is only for information. The two states' parabolas cross 7.0 eV up, which is the classical barrier to capture without light. Any error in HSE06's gap passes into these energies. This isn't the light of a transition within Hf's own d or f shells, which wasn't calculated. With so little relaxation the barrier can't be told from noise either. This hybrid's light, as it's calculated here, wasn't checked against measurement.", "Where Hf has a partly filled d or f shell, its levels are less sure, since its starting structures and spins come from semilocal functionals, and a hybrid too can misplace such a shell.", "The level (0/−1) lies so near the conduction-band bottom that the charge −1 may not be stable."], "on DD-RSH-CAM": ["Our DFT code then relaxed the perfect cell and six of the defect's structures in DD-RSH-CAM, on the same lattice. The perfect cell's atoms moved by up to 0.01 Å, which gained 0.01 eV, and the defect's structures were given the same moves beforehand. The valence-band top and the gap of 2.38 eV are DD-RSH-CAM's by our DFT code for the crystal's own cell, whose atoms were relaxed likewise, but on a k-mesh and with its symmetry kept. That widened the gap by 0.01 eV. DD-RSH-CAM's share of exact exchange falls from 100% at short range to 11% at long range, which is the inverse of the crystal's electronic permittivity, and is half way between at 0.4 Å.", "At each structure's end our DFT code searched for a lower electronic state, with the net spin free. The atoms were held in that search, so it can miss a state that is lower only once they have moved. For the states that count it found none more than 0.03 eV lower.", "With r²SCAN, VASP also relaxed the states that are stable or nearly so in a larger supercell, of 96 atoms whose images lie 13.4 Å apart, and corrected them likewise. That changed their energies by −0.01 eV at +1, +0.05 eV at 0 and −0.01 eV at −1. DD-RSH-CAM wasn't run in that cell, and its energies at those charges are given the same changes. Any other charge takes the change of the nearest one that was repeated.", "As the Fermi level rises through the gap, the defect's charge goes from +1 to 0, then −1. (+1/0) lies 1.77 eV above the valence-band top and 0.61 eV below the conduction-band bottom. (0/−1) lies 2.28 eV above the valence-band top and 0.10 eV below the conduction-band bottom.", "Counting from the valence-band top, the study from r²SCAN's energies, in HSE06's gap of 2.3 eV, has (+1/0) at 1.68 eV; (0/−1) at 2.13 eV. That puts (+1/0) 0.61 eV and (0/−1) 0.16 eV below HSE06's conduction-band bottom.", "At a charge of +1, it has 4 P at 2.51 Å, where Al had 4 P at 2.35 Å. At a charge of 0, with one unpaired electron and 50% of the atoms' spin on one Hf, it has 4 P at 2.50 Å, where Al had 4 P at 2.35 Å. At a charge of −1, with two unpaired electrons and 40% of the atoms' spin on one Hf, it has 4 P at 2.51 Å, where Al had 4 P at 2.35 Å.", "The defect's own relaxation in DD-RSH-CAM gained 0.01 eV at +1, 0.02 eV at 0, 0.02 eV at −1, 0.02 eV at −2 and 0.02 eV at −3.", "At a charge of 0 the defect can capture a hole from the valence-band top, which frees 1.77 eV. The atoms then move, by 1.1 amu^½ Å in mass-weighted distance, and give 0.09 eV to phonons, so the emission peaks at 1.68 eV. Of that relaxation, 0.04 eV is the correction for the cell's size, mostly for the ions' polarisation beyond it. The motion and its forces are only those within the cell. They relax too little within the cell for the phonons' energy to be told from noise, but by a classical estimate the band is 0.16 eV wide at half its height at 300 K. As it came, that energy is 32 meV, for a Huang–Rhys factor of 2.9, which is only for information. The two states' parabolas cross 7.7 eV up, which is the classical barrier to capture without light. Any error in DD-RSH-CAM's gap passes into these energies. This isn't the light of a transition within Hf's own d or f shells, which wasn't calculated. With so little relaxation the barrier can't be told from noise either. This hybrid's light, as it's calculated here, wasn't checked against measurement.", "Where Hf has a partly filled d or f shell, its levels are less sure, since its starting structures and spins come from semilocal functionals, and a hybrid too can misplace such a shell.", "The level (0/−1) lies so near the conduction-band bottom that the charge −1 may not be stable."]}, "run_times": ["HSE06 single point, with a search for lower states, in our DFT code, 2 runs (48 atoms): 47 to 96 s each on 8 vCPUs (AMD EPYC).", "HSE06 relaxation, with a search for lower states, in our DFT code, 7 runs (48 atoms): 35 to 1,049 s each on 8 vCPUs (AMD EPYC, Intel Xeon).", "HSE06 band edges of the host in our DFT code (8 atoms): 6 s on 16 vCPUs (AMD EPYC).", "HSE06 relaxation of the host's own cell in our DFT code (8 atoms): 9 s on 8 vCPUs (AMD EPYC).", "HSE06 band edges of the host in our DFT code (8 atoms): 7 s on 8 vCPUs (AMD EPYC).", "DD-RSH-CAM single point, with a search for lower states, in our DFT code, 2 runs (48 atoms): 88 to 115 s each on 8 vCPUs (AMD EPYC, Intel Xeon).", "DD-RSH-CAM relaxation, with a search for lower states, in our DFT code, 7 runs (48 atoms): 55 to 1,426 s each on 8 vCPUs (AMD EPYC, Intel Xeon).", "DD-RSH-CAM band edges of the host in our DFT code (8 atoms): 7 s on 16 vCPUs (AMD EPYC).", "DD-RSH-CAM relaxation of the host's own cell in our DFT code (8 atoms): 35 s on 8 vCPUs (Intel Xeon).", "DD-RSH-CAM band edges of the host in our DFT code (8 atoms): 15 s on 8 vCPUs (AMD EPYC).", "HSE06 single point of a reference in our DFT code, 2 runs (1 to 2 atoms): 11 to 21 s each on 8 vCPUs (AMD EPYC).", "r²SCAN single point, with a search for lower states, in our DFT code, 4 runs (48 atoms): 27 to 57 s each on 8 vCPUs (AMD EPYC, Intel Xeon).", "r²SCAN single point of a reference in our DFT code, 2 runs (1 to 2 atoms): 5 to 7 s each on 8 vCPUs (AMD EPYC, Intel Xeon).", "G₀W₀ of the host in our DFT code (8 atoms): 8 s on 16 vCPUs (AMD EPYC).", "G₀W₀ of a doped supercell in our DFT code (48 atoms): 41 s on 16 vCPUs (AMD EPYC)."]}